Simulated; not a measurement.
{"formula": "NaTl2AgI4", "space_group": "P2/m", "property": "band gap", "method": {"name": "HSE06, without phonons or spin–orbit coupling, but for the values that name the coupling", "program": "dft", "known_error": "In our tests on ten halides of Tl or Pb, HSE06 without spin–orbit coupling missed the measured gap by 0.3 eV on average, either way."}, "notes": ["The change that spin–orbit coupling makes to the gap is from HSE06 made self-consistent with it.", "In our tests on five halides of Tl or Pb, HSE06's gap with the coupling was 0.4 to 1.0 eV narrower than the measured one.", "Coordinates of k are in the reciprocal axes of the conventional cell."], "values": {"band_gap_eV": 2.8, "gap_type": "indirect", "valence_top_at": "zone-boundary point k = (0, 0, 0.5)", "conduction_bottom_at": "zone-boundary point k = (0.5, 0.5, −0.5)", "least_direct_gap_eV": 2.85, "least_direct_gap_at": "zone-boundary point k = (0, 0, 0.5)", "band_gap_with_spin_orbit_eV": 2.5, "least_direct_gap_with_spin_orbit_eV": 2.58}, "structure": {"cell": {"a": 7.886, "b": 4.545, "c": 8.344, "beta": 108.41}, "sites": [["Na", "1a", 0, 0, 0], ["Tl", "1f", 0, 0.5, 0.5], ["Tl", "1g", 0.5, 0, 0.5], ["Ag", "1e", 0.5, 0.5, 0], ["I", "2m", 0.2701, 0, 0.7873], ["I", "2n", 0.2461, 0.5, 0.2173]], "relaxed_in": "r²SCAN+rVV10", "starting_structure": "a calculated one from the Alexandria database"}, "ground_state": {"method": "r²SCAN+rVV10", "program": "dft", "energy_above_hull_meV_per_atom": 44, "band_gap_eV": 2.43, "band_gap_with_spin_orbit_eV": 2.15, "magnetic_order": "none"}, "run_times": {"this_property": ["HSE06 single point with band energies, 2 runs (8 atoms): 17 s (18 k-points, bands at 2 k-points) and 25 s (45 k-points, bands at 9 k-points) on 16 vCPUs (Intel Xeon).", "HSE06+SOC single point with band energies (8 atoms, 18 k-points, bands at 2 k-points): 90 s on 16 vCPUs (Intel Xeon).", "Together these used 35 vCPU-minutes."]}}